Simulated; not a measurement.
{"formula": "Li3GdAs2", "space_group": "P-3m1", "property": "magnetocrystalline anisotropy and orbital moments", "method": {"name": "r²SCAN with spin–orbit coupling, in the projected form, by second variation, and then self-consistently", "program": "dft", "known_error": "On insulators of Gd and Eu in our tests, the results that passed our checks missed the measured anisotropy by up to 0.4 meV for each such atom. r²SCAN has no unique form for spins that can tilt. On 60 random magnets with small cells, in the DFT code but with older PAW data and coarser k-meshes, the spin–orbit part in its multicollinear form, which we trust less, differed from the projected form's by a median of 21%, and had the other sign for 6."}, "notes": ["These values belong to the calculated collinear order, which may well not be the real one, and another order would have others.", "A half-filled f shell has next to no orbital moment, so its own anisotropy is small. In our tests on gadolinium and on compounds of it and of europium, the results that passed our checks missed the measured anisotropy by up to 0.4 meV for each such atom in insulators, in r²SCAN, and by up to 1.8 in metals, in PBEsol.", "The anisotropy is for 0 K, and includes the dipolar energy. We haven't tested the orbital moments against measurements.", "The remaining notes are on the crystal's structure and ground state.", "r²SCAN can choose the wrong magnetic order, or give one to a crystal that really has none."], "caution": "Some of these results are doubtful; see the notes after them.", "values": {"anisotropy_constant_MJ_per_m3": -0.56, "anisotropy_energy_meV_per_magnetic_atom": -0.37, "easy_plane_at_right_angles_to": "c", "direction_is_clear_of_the_known_error": false, "orbital_moments_μB": {"spins along c": {"Gd": 0.015}, "spins along a": {"Gd": 0.014}}}, "structure": {"cell": {"a": 4.244, "c": 6.829}, "sites": [["Li", "1a", 0, 0, 0], ["Li", "2d", "1/3", "2/3", 0.1453], ["Gd", "1b", 0, 0, 0.5], ["As", "2d", "1/3", "2/3", 0.7528]], "relaxed_in": "r²SCAN", "starting_structure": "a calculated one, made by putting other elements into a structure from the Materials Project or the Crystallography Open Database and relaxing it with the learned potential PET-OMat"}, "ground_state": {"method": "r²SCAN", "program": "dft", "energy_above_hull_meV_per_atom": 0, "magnetic_order": "antiferromagnetic", "kind_of_order_is_decided_in_this_method": false}, "notes_on_the_results": {"notes": ["In the calculated order, spins are parallel out to 4.24 Å, and opposed in all of the Gd–Gd pairs at 6.83 Å and in none at 7.35 Å. The real crystal's pattern can be another.", "Spin–orbit coupling is added to the collinear state by second variation, and then self-consistently. In r²SCAN the spin moments within atomic spheres are Gd ±7.03, As ±0.03 μB. Without spin–orbit coupling, and on a rough k-mesh, the gap is about 0.6 eV. With the coupling, the narrowest in the self-consistent runs is 0.44 eV.", "The spins come out lying in the plane at right angles to c. Along c they cost 0.373 meV per magnetic atom more, so K = −0.56 MJ/m³. K is less than semilocal functionals can miss by for half-filled f shells, so which direction is easier isn't settled.", "In meV per magnetic atom, the energy along a less that along c is made of −0.079 from spin–orbit coupling in second variation, −0.002 from making it self-consistent and −0.292 from the dipolar fields between the atoms (without a sample's shape). Half the change in each element's spin–orbit energy is Li +0.000, Gd −0.065, As −0.019. That splits what two elements cause together equally between them, and would add up to the first part if second order were exact.", "Orbital moments are means over a site's atoms, projected on orthogonalised (Löwdin) atomic orbitals, in second variation, and positive where parallel to the atom's spin.", "The dipolar part is summed over the spin density of the run without spin–orbit coupling. It leaves out each atom's field on itself, taking an atom to be all the points that lie nearest to it.", "In its projected form, r²SCAN sees the spin density only along the direction that is being tested, so a tilt of the spins away from that direction has no exchange field.", "The finest k-mesh has 784 points, with a smearing of 0.05 eV. The directions are compared by their free energies at that smearing. The PAW data and the cutoff, of 429 eV, are the defaults of the DFT code.", "The remaining notes are on the crystal's structure and ground state.", "The magnetic order is undecided, since the lowest states are too close to rank with confidence.", "The gap depends on the order: in r²SCAN and on the same k-points, another state, with a net moment of 7.0 μB per formula unit, has a gap that is 0.32 eV narrower.", "In r²SCAN, a gap as narrow as this crystal's is often half the real one, or less."]}, "run_times": {"this_property": ["r²SCAN single point (12 atoms, 98 k-points, spin-polarised): 4 s on 16 vCPUs (Intel Xeon).", "NumPy and SciPy, dipolar sum over the spin density: 2 s on 16 vCPUs (Intel Xeon).", "r²SCAN single point with force-theorem magnetic anisotropy, continued from the converged state, 2 runs (12 atoms, 98 k-points, spin-polarised): 9 s and 23 s (784-point k-mesh for the non-self-consistent bands) on 16 vCPUs (Intel Xeon).", "r²SCAN+SOC single point, 2 runs (12 atoms, 784 k-points, non-collinear): 30 to 75 s each on 16 vCPUs (Intel Xeon).", "Together these used 38 vCPU-minutes."]}}